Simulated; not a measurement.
{"formula": "Sr2CaMoO6", "space_group": "Pmmn", "property": "Seebeck coefficient against doping and temperature", "of": {"carriers": "electrons"}, "method": {"name": "Boltzmann equation at a constant relaxation time, on HSE06's bands with spin–orbit coupling, as our own script fitted them to its levels and r²SCAN's", "program": "The DFT code and BoltzTraP2 26.3.1", "known_error": "In our only tests with gaps over 1 eV in r²SCAN, on three oxides and TiCoSb, whose gaps reach 2.2 eV, it fell short of all 14 measured coefficients, typically by a third. Our checks add no k-points between the lines that a note describes, so a value can occasionally be off by several times what they show, above all where many bands cross near an edge, as in a supercell."}, "notes": ["Each mass is that of one parabolic band with as many electrons and the same conductivity or Seebeck coefficient.", "The values without an axis are for grains of all orientations side by side.", "While one sign of carrier conducts, the coefficient depends on how the relaxation time changes with energy, and not on its length. The second set of values has scattering in proportion to the density of states, which in doped crystals missed measurements by more, nearly always falling short, and sometimes had the wrong sign.", "Doping only moves the Fermi level in the static crystal's bands, which is crude at 10²¹ per cm³. Phonon drag and polarons are left out, and whether the crystal can be so doped or so heated isn't calculated.", "The remaining notes are on the crystal's structure and ground state.", "A real form can lie above another if it is made at high pressure or temperature. DFT can also misrank two forms, as r²SCAN puts rutile above anatase, and hcp Co above bcc.", "The gap in r²SCAN is typically 20 to 30% too narrow, by our tests."], "values": {"net_doping_per_cm3": [1e+18, 1e+19, 1e+20, 1e+21], "seebeck_coefficient_microvolt_per_K": {"300 K": [-610, -413, -223, -87], "600 K": [-715, -517, -322, -148], "900 K": [-769, -571, -374, -186]}, "seebeck_coefficient_with_scattering_by_density_of_states_microvolt_per_K": {"300 K": [-554, -356, -167, -30], "600 K": [-642, -444, -249, -83], "900 K": [-699, -501, -304, -124]}, "seebeck_coefficient_by_axis_microvolt_per_K": {"a": {"300 K": [-613, -416, -226, -88], "600 K": [-719, -521, -326, -152], "900 K": [-775, -576, -379, -192]}, "b": {"300 K": [-605, -408, -218, -84], "600 K": [-708, -510, -315, -141], "900 K": [-761, -562, -365, -177]}, "c": {"300 K": [-616, -418, -228, -94], "600 K": [-724, -526, -330, -155], "900 K": [-777, -579, -382, -193]}}, "conductivity_over_relaxation_time_1e18_per_ohm_m_s": {"300 K": [0.022, 0.22, 2.2, 20], "600 K": [0.02, 0.2, 2.0, 18], "900 K": [0.018, 0.18, 1.8, 16]}, "conductivity_over_relaxation_time_by_axis_1e18_per_ohm_m_s": {"a": {"300 K": [0.02, 0.2, 2.0, 19], "600 K": [0.019, 0.19, 1.9, 17], "900 K": [0.017, 0.17, 1.7, 16]}, "b": {"300 K": [0.031, 0.31, 3.0, 27], "600 K": [0.027, 0.27, 2.7, 24], "900 K": [0.023, 0.23, 2.2, 20]}, "c": {"300 K": [0.015, 0.15, 1.5, 15], "600 K": [0.015, 0.15, 1.5, 14], "900 K": [0.013, 0.13, 1.3, 13]}}, "fermi_level_above_the_conduction_band_bottom_eV": {"300 K": [-0.12, -0.06, 0.01, 0.13], "600 K": [-0.29, -0.17, -0.05, 0.1], "900 K": [-0.5, -0.32, -0.14, 0.06]}, "conductivity_mass_in_electron_masses": {"300 K": [1.3, 1.3, 1.3, 1.4], "600 K": [1.4, 1.4, 1.4, 1.5], "900 K": [1.6, 1.6, 1.6, 1.7]}, "seebeck_mass_in_electron_masses": {"300 K": [2.5, 2.5, 2.5, 3.1], "600 K": [2.8, 2.8, 2.8, 3.0], "900 K": [2.8, 2.8, 2.8, 2.8]}, "highest_power_factor_over_relaxation_time_1e10_W_per_m_K2_s": {"300 K": 16, "600 K": 40, "900 K": 56}, "doping_at_that_power_factor_per_cm3": {"300 K": 1e+21, "600 K": 1e+21, "900 K": 1e+21}, "seebeck_coefficient_at_that_power_factor_microvolt_per_K": {"300 K": -87, "600 K": -148, "900 K": -186}, "with_a_coefficient_of_at_least_100_microvolt_per_K": {"highest_power_factor_over_relaxation_time_1e10_W_per_m_K2_s": {"300 K": 15}, "doping_at_that_power_factor_per_cm3": {"300 K": 7e+20}, "seebeck_coefficient_at_that_power_factor_microvolt_per_K": {"300 K": -102}}, "gap_of_these_bands_eV": 3.39}, "structure": {"origin_choice": 2, "cell": {"a": 5.759, "b": 8.22, "c": 6.008}, "sites": [["Sr", "4e", 0.25, 0.0132, 0.2032], ["Ca", "2a", 0.25, 0.25, 0.7278], ["Mo", "2b", 0.25, 0.75, 0.7587], ["O", "4e", 0.25, 0.5188, 0.7787], ["O", "4f", 0.5058, 0.25, 0.4443], ["O", "4f", 0.5202, 0.25, 0.9976]], "relaxed_in": "r²SCAN", "starting_structure": "a calculated one from the Materials Project"}, "ground_state": {"method": "r²SCAN", "program": "dft", "energy_above_hull_meV_per_atom": 63, "magnetic_order": "none"}, "notes_on_the_results": {"notes": ["The bands are r²SCAN's, corrected by a fit to HSE06's own levels at 38 k-points. Near the edges the fit misses a point that is left out of it by about 2 meV, on average.", "The bands have a gap of 3.39 eV, against a gap of 2.42 eV in r²SCAN with spin–orbit coupling.", "Within 0.3 eV of their bottom, the conduction bands have minima at the zone-boundary point k = (0.5, 0, 0.5) (one valley, shared by 2 bands), at Γ (one valley, 0.11 eV higher), at Γ (one valley, 0.14 eV higher), at the zone-boundary point k = (0, 0.5, 0) (one valley, 0.19 eV higher) and further off at other points. Here k is in the reciprocal axes of the conventional cell. Valleys with a barrier of under 15 meV between them count as one. Where two bands cross, the interpolation can make the crossing look like a valley.", "The sums count the calculated bands' states within 1.2 eV of the band edges, with BoltzTraP2's limit on the Fermi function's argument (fd._FD_XMAX) set to 60. For the second set, our script finds the mean squared velocity at each energy in bins of 0.005 meV, on up to eight randomly shifted k-meshes.", "BoltzTraP2 interpolated the bands from 402 k-points that symmetry leaves distinct, and misses further points near the edges by about 2 meV. The crystal's lattice planes lie up to 8.2 Å apart, so each k-point near a band edge was put on a line of 16 across the zone, at right angles to those planes. As a check, the sums were repeated with lines of half as many, and with a Fourier series that is smoother from one line to the next, each time with other random shifts. That changes the given tables of Seebeck coefficients and conductivities by 1% or less, with a coefficient's size taken as at least 86 μV/K and at most 500.", "The highest power factor is sought among the dopings of 10¹⁷ to 10²¹ per cm³ that give the coefficient the carriers' own sign, and leave the Fermi level within 0.5 eV of the gap. At 300, 600 and 900 K it is still rising at one of those limits. At 300 K its coefficient is under 100 μV/K in size, so the carriers' own conduction of heat would leave a poor thermoelectric.", "The remaining notes are on the crystal's structure and ground state.", "The crystal's relaxation began in space group Pmm2 with 20 atoms in the primitive cell, and ended within 0.03 Å of the higher symmetry of space group Pmmn.", "The crystal lies 63 meV per atom above another structure of this formula, a measured one (COD 1536764) in space group P2_1/c."]}, "run_times": {"this_property": ["r²SCAN+SOC single point with band energies, 9 runs (20 atoms, 36 k-points): from 25 s (bands at 4 k-points) to 4.6 min (bands at 85 k-points) on 16 vCPUs (Intel Xeon), summing to 24 min.", "Gaussian-process model of a hybrid's correction to the bands, 3 runs: 2 s each on 4 vCPUs, summing to 6 s.", "HSE06+SOC single point with band energies, 3 runs (20 atoms, 18 k-points, light settings): from 8.8 min to 21 min (both of those: bands at 9 k-points) on 32 vCPUs (Intel Xeon), summing to 43 min.", "BoltzTraP2, band interpolation and Boltzmann transport, 3 runs (20 atoms, 18 bands): from 21 s (234 irreducible k-points) to 22 s (402 irreducible k-points) on 4 vCPUs (Intel Xeon), summing to 64 s.", "BoltzTraP2, band interpolation and search for valleys (20 atoms, 18 bands, 154 irreducible k-points): 4 s on 4 vCPUs (Intel Xeon).", "Together these used 29 vCPU-hours."]}}